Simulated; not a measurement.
{"formula": "Sc4GeSeS2", "space_group": "P2/m", "property": "relaxed structure and formation energy", "method": {"name": "r²SCAN", "program": "dft", "known_error": "On compounds other than oxides and halides in our tests, it missed measured formation enthalpies by 0.06 eV per atom and volumes by 1.6% on average. Its competing phases and elements may have used one too. Put on one zero, their energies agreed within 0.13 meV per atom in nine of ten, but about one magnetic run in fifty ended in another state."}, "notes": ["A learned potential took the relaxation's first steps, and DFT finished it. No distortion of lower symmetry was looked for, except any that an order of spins or orbitals brings, so the crystal may be unstable against one.", "The hull is built from a list of measured and predicted phases of these elements, in the same method. Most of those were relaxed by a learned potential and then loosely by DFT, which in a few left the potential's cell as it was.", "In our tests the cohesive energies of 22 transition metals missed by 0.4 eV per atom on average, and a compound carries its elements' errors in proportion.", "The states at the Fermi level are averaged over about 0.1 eV.", "A label such as Sc1 counts that element's sites, in the structure's order.", "The formation energy is relative to hcp Sc (ferromagnetic in r²SCAN, unlike the real metal; the moments lower that metal by about 40 meV per Sc atom), diamond Ge, trigonal Se and orthorhombic S₈.", "Our list of phases has no other structure of this formula, so none was compared."], "values": {"formation_energy_eV_per_atom": -1.777, "energy_above_hull_meV_per_atom": 19, "cohesive_energy_eV_per_atom": 5.33, "band_gap_eV": 0.0, "states_at_fermi_level_per_eV_per_atom": 0.36, "unenhanced_sommerfeld_coefficient_mJ_per_K2_per_mol_of_atoms": 0.85, "density_g_per_cm3": 4.27, "volume_Å3_per_atom": 19.22, "magnetic_order": "none", "dimensions_of_bonding": 3, "is_polar": false, "nearest_neighbours_Å": {"Sc–S": 2.6, "Sc–Ge": 2.65, "Sc–Se": 2.72}, "neighbours": {"Sc1": "3 S (2 at 2.60 and 1 at 2.71 Å), 1 Ge at 2.65 Å, 2 Se at 2.76 Å and 7 Sc at 3.59 to 3.78 Å", "Sc2": "3 S (1 at 2.63 and 2 at 2.69 Å), 2 Ge at 2.67 Å and 1 Se at 2.72 Å [ScS₃Se, with angles of 88, 89, 91 and 179°]", "Ge": "6 Sc (2 at 2.65 and 4 at 2.67 Å) [octahedron]", "Se": "6 Sc (2 at 2.72 and 4 at 2.76 Å)", "S1": "6 Sc (4 at 2.60 and 2 at 2.63 Å)", "S2": "6 Sc (4 at 2.69 and 2 at 2.71 Å)"}, "shortest_distances_of_other_pairs_Å": {"Ge–Ge": 3.78}, "lowest_mixture_of_other_formulas": [{"formula": "Sc4GeS3", "space_group": "I4/mmm", "share_of_atoms": 0.6, "formation_energy_eV_per_atom": -1.856, "structure_is_from": "Alexandria"}, {"formula": "Sc3GeSe2", "space_group": "Immm", "share_of_atoms": 0.3, "formation_energy_eV_per_atom": -1.603, "structure_is_from": "OQMD"}, {"formula": "Sc2SeS", "space_group": "P6_3/mmc", "share_of_atoms": 0.1, "formation_energy_eV_per_atom": -2.017, "structure_is_by_analogy": true}], "energy_above_that_mixture_meV_per_atom": 19}, "structure": {"cell": {"a": 6.548, "b": 3.775, "c": 6.592, "beta": 109.29}, "sites": [["Sc", "2m", 0.2615, 0, 0.7663], ["Sc", "2n", 0.252, 0.5, 0.2435], ["Ge", "1a", 0, 0, 0], ["Se", "1f", 0, 0.5, 0.5], ["S", "1e", 0.5, 0.5, 0], ["S", "1g", 0.5, 0, 0.5]], "relaxed_in": "r²SCAN", "before_relaxation": {"source": "a calculated one from the Alexandria database", "space_group": "P2/m", "cell": {"a": 6.566, "b": 3.779, "c": 6.602, "beta": 109.36}, "sites": [["Sc", "2m", 0.2624, 0, 0.7656], ["Sc", "2n", 0.2548, 0.5, 0.2453], ["Ge", "1a", 0, 0, 0], ["Se", "1f", 0, 0.5, 0.5], ["S", "1e", 0.5, 0.5, 0], ["S", "1g", 0.5, 0, 0.5]]}}, "notes_on_the_results": {"notes": ["Through its 2 Se and 3 S, Sc1 shares edges with 8 Sc, and corners with 9 Sc (Sc–S/Se–Sc 89 to 180°). Through its 1 Se and 3 S, Sc2 shares edges with 5 Sc, and corners with 10 Sc (Sc–S/Se–Sc 89 to 180°). That count leaves out Ge.", "No lower state came from starting with parallel or opposed spins."]}, "run_times": {"relaxation_and_ground_state": ["The learned potential PET-MAD, first guess at the structure, which DFT may not use (8 atoms): 14 s on 4 vCPUs (AMD EPYC).", "r²SCAN single point, 8 runs (8 atoms): from 12 s (54 k-points, spin-polarised) to 26 s (224 k-points, spin-polarised, light settings) on 4 vCPUs, summing to 2.2 min.", "r²SCAN single point, 5 runs: from 10 s (8 atoms, 616 k-points) to 18 s (16 atoms, 112 k-points, spin-polarised, light settings) on 16 vCPUs (AMD EPYC), summing to 67 s.", "r²SCAN relaxation (8 atoms, 250 k-points, 5 steps): 10 s on 16 vCPUs (AMD EPYC).", "r²SCAN single point with band energies (8 atoms, 300 k-points, bands at 394 k-points): 12 s on 16 vCPUs (AMD EPYC).", "Together these used 33 vCPU-minutes."]}}